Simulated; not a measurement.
{"material": "amorphous Ta₀.₉Sn₀.₁O₂.₄₅ on GaN", "family": "amorphous insulators on GaN and silicon carbide", "design": {"channel": "GaN", "host": "Ta", "guest": "Sn", "share": 0.1, "nitrogen": 0}, "what": "one cell of amorphous Ta₀.₉Sn₀.₁O₂.₄₅", "formula": "Sn3Ta26O71", "method": "Quenched from the melt with the learned potential PET-MAD, which also gave the vibrations, and relaxed with its cell in r²SCAN (our DFT code). The gap with vibrations is from one snapshot, so its difference from the gap at rest is noisy. A gap is at Γ. It passes over one filled level for every 20 anions, and up to as many empty ones that are spread over fewer than ten atoms. The optical permittivity is from r²SCAN in VASP.", "check_against_measurements": {"summary": "Barriers for holes were compared with 18 photoemission values from three groups, mostly of simple oxides on GaN. A change of insulator within one group's values was 0.63 eV off, against 1.03 eV for predicting no change, but among the metal oxides alone it was hardly better than predicting no change. Barriers for electrons failed the same check (1.6 eV off, no better than no change), and oxynitrides, the interface's own dipole and the other properties are unchecked.", "properties": {"barrier for holes": {"bar": "missed, with an error in a change of 0.63 eV, where 0.5 was allowed and predicting no change gives 1.03", "least_change_taken_as_resolved": "0.65 eV"}}, "failed": {"barrier for electrons": "an error in a change of 1.63 eV, against a bar of 0.50 and 1.60 for predicting no change"}}, "known_limit": "Against 12 measured cases on GaN and SiC, ten of this method's conduction edges were within about 0.8 eV, as often high as low. MgO's was about 3 eV too low, and that of an oxide of Al and Ti 1.5 eV too high. So a change in the barrier for electrons between insulators was no better than predicting none.", "caveats": ["By our own rule, a cell is partly crystallised if its cations' strongest Bragg peak is over half a perfect crystal's. Glassy ones have 0.15 to 0.4 of it, and some lie between.", "The hybrid's gaps of these glasses can miss those of real films by about 2 eV either way. Silica's is 9.9 eV against a measured 8.9 (Afanas'ev and Stesmans, 2000), and MgO's barriers on GaN are 2.3 eV for holes and 0.1 for electrons, against a measured 1.2 and 2.8 (Supardan and colleagues, 2019)."], "quench_ps": 13.8, "partly_crystallised": false, "density_g_cm3": 6.616, "optical_permittivity_zz": 3.821, "gap_ev": {"r2scan": 3.917, "hse06": 5.02, "dielectric_dependent_pbe0": 5.9, "dielectric_dependent_pbe0_with_vibrations": 5.548}, "cations": {"Sn": {"anions_around": 4.667, "median_bond_angstrom": 1.973}, "Ta": {"anions_around": 5.462, "median_bond_angstrom": 1.941}}, "largest_force_left_ev_angstrom": 0.05, "structure_from_learned_potential": {"lattice_angstrom": [[11.562, 0.0, 0.0], [0.0, 11.562, 0.0], [0.0, 0.0, 11.562]], "sites_fractional": [["O", 0.6959, 0.8368, 0.482], ["Ta", 0.0746, 0.4033, 0.2703], ["Ta", 0.316, 0.8132, 0.6151], ["Ta", 0.5183, 0.6681, 0.8225], ["O", 0.6349, 0.7272, 0.7331], ["O", 0.9155, 0.7933, 0.5822], ["O", 0.9385, 0.7119, 0.9791], ["Ta", 0.7885, 0.8551, 0.3315], ["Ta", 0.1378, 0.989, 0.7508], ["O", 0.1551, 0.875, 0.6063], ["O", 0.1288, 0.0683, 0.8938], ["O", 0.1298, 0.5013, 0.9786], ["Ta", 0.3418, 0.1533, 0.5868], ["Ta", 0.9564, 0.1313, 0.9804], ["O", 0.531, 0.2606, 0.9169], ["O", 0.0361, 0.333, 0.6843], ["O", 0.8047, 0.4647, 0.0455], ["O", 0.5401, 0.7818, 0.3227], ["Ta", 0.2886, 0.8188, 0.8946], ["O", 0.061, 0.0893, 0.0983], ["Ta", 0.2218, 0.0815, 0.0569], ["Sn", 0.9552, 0.5439, 0.01], ["O", 0.7641, 0.619, 0.5694], ["O", 0.5309, 0.578, 0.1947], ["O", 0.8464, 0.2226, 0.0529], ["O", 0.2472, 0.0532, 0.2184], ["O", 0.6188, 0.3787, 0.1029], ["O", 0.2838, 0.6814, 0.9781], ["O", 0.901, 0.9697, 0.9876], ["Ta", 0.7687, 0.5445, 0.4178], ["O", 0.3065, 0.2103, 0.024], ["O", 0.221, 0.4348, 0.1976], ["Ta", 0.1734, 0.142, 0.3368], ["O", 0.0761, 0.782, 0.399], ["O", 0.912, 0.132, 0.8197], ["O", 0.8086, 0.6841, 0.3495], ["O", 0.3025, 0.8242, 0.3371], ["Ta", 0.8445, 0.8252, 0.043], ["O", 0.3651, 0.2239, 0.7564], ["O", 0.2436, 0.6922, 0.5334], ["O", 0.6017, 0.5407, 0.4347], ["O", 0.4549, 0.7822, 0.5281], ["Ta", 0.2504, 0.5457, 0.08], ["O", 0.1115, 0.5307, 0.3781], ["O", 0.744, 0.6869, 0.1107], ["O", 0.5004, 0.0288, 0.3462], ["Ta", 0.5423, 0.1834, 0.7749], ["O", 0.8631, 0.1704, 0.5606], ["O", 0.3601, 0.7299, 0.7539], ["Sn", 0.4567, 0.3089, 0.0588], ["O", 0.1324, 0.2505, 0.2224], ["O", 0.2169, 0.6584, 0.2005], ["O", 0.7411, 0.4726, 0.2634], ["O", 0.0508, 0.2744, 0.9343], ["O", 0.8863, 0.9476, 0.4148], ["O", 0.3434, 0.3286, 0.5663], ["O", 0.9176, 0.3269, 0.2529], ["O", 0.3838, 0.4628, 0.0364], ["O", 0.3524, 0.5854, 0.3728], ["Ta", 0.834, 0.0771, 0.6923], ["O", 0.3039, 0.1702, 0.4238], ["O", 0.3478, 0.9674, 0.5281], ["O", 0.9925, 0.9948, 0.6614], ["O", 0.3032, 0.9357, 0.7533], ["O", 0.0885, 0.0337, 0.4227], ["Ta", 0.5805, 0.0807, 0.2069], ["Ta", 0.5008, 0.6271, 0.3433], ["Ta", 0.0238, 0.8952, 0.5023], ["O", 0.1353, 0.8397, 0.8446], ["O", 0.6996, 0.8533, 0.9672], ["Ta", 0.4308, 0.8919, 0.3983], ["O", 0.7002, 0.1548, 0.7422], ["O", 0.4739, 0.2017, 0.1883], ["Ta", 0.5659, 0.948, 0.9823], ["O", 0.6945, 0.9548, 0.2557], ["Ta", 0.7767, 0.3207, 0.1744], ["O", 0.2912, 0.9434, 0.002], ["O", 0.4934, 0.1141, 0.6216], ["Ta", 0.1993, 0.6698, 0.3673], ["O", 0.0061, 0.5146, 0.1708], ["O", 0.545, 0.3363, 0.7022], ["Ta", 0.7551, 0.7774, 0.6149], ["O", 0.1982, 0.1112, 0.6536], ["O", 0.8894, 0.8435, 0.1971], ["O", 0.65, 0.0726, 0.0514], ["O", 0.5168, 0.0337, 0.8553], ["O", 0.5923, 0.5907, 0.9483], ["O", 0.2419, 0.4203, 0.7884], ["Ta", 0.6628, 0.5505, 0.0923], ["O", 0.7008, 0.2004, 0.248], ["O", 0.4885, 0.9548, 0.1244], ["O", 0.4733, 0.8053, 0.9178], ["Ta", 0.3884, 0.3854, 0.7092], ["Ta", 0.0848, 0.3885, 0.8281], ["Sn", 0.9632, 0.3034, 0.535], ["O", 0.0844, 0.2887, 0.4196], ["O", 0.9612, 0.4927, 0.8445], ["O", 0.8729, 0.4314, 0.4713], ["O", 0.4572, 0.5369, 0.7499], ["O", 0.7681, 0.9281, 0.6971]]}, "structure_after_r2scan": {"lattice_angstrom": [[11.869, -0.064, 0.042], [-0.064, 11.254, 0.149], [0.042, 0.149, 11.646]], "sites_fractional": [["O", 0.7019, 0.8388, 0.4845], ["Ta", 0.0713, 0.4035, 0.274], ["Ta", 0.3142, 0.8137, 0.6198], ["Ta", 0.5184, 0.667, 0.8245], ["O", 0.6318, 0.7224, 0.7294], ["O", 0.9138, 0.7826, 0.5845], ["O", 0.9387, 0.7171, 0.983], ["Ta", 0.7941, 0.8589, 0.3336], ["Ta", 0.134, 0.9873, 0.7514], ["O", 0.1513, 0.8665, 0.6142], ["O", 0.1266, 0.0697, 0.8902], ["O", 0.1317, 0.5048, 0.981], ["Ta", 0.3349, 0.1515, 0.5836], ["Ta", 0.9598, 0.1328, 0.9785], ["O", 0.5219, 0.28, 0.8944], ["O", 0.0326, 0.347, 0.6839], ["O", 0.8103, 0.4664, 0.047], ["O", 0.5333, 0.7731, 0.338], ["Ta", 0.2939, 0.8222, 0.8949], ["O", 0.0637, 0.0869, 0.0921], ["Ta", 0.2219, 0.0835, 0.0554], ["Sn", 0.9607, 0.5455, 0.0124], ["O", 0.7562, 0.61, 0.5653], ["O", 0.5333, 0.5766, 0.1875], ["O", 0.8533, 0.2213, 0.0559], ["O", 0.245, 0.0553, 0.2169], ["O", 0.6227, 0.3743, 0.0905], ["O", 0.2865, 0.6845, 0.9841], ["O", 0.8987, 0.9729, 0.985], ["Ta", 0.7629, 0.5383, 0.4162], ["O", 0.307, 0.2156, 0.0214], ["O", 0.2142, 0.4275, 0.1996], ["Ta", 0.1733, 0.1391, 0.3382], ["O", 0.0827, 0.776, 0.407], ["O", 0.9092, 0.1391, 0.8186], ["O", 0.8024, 0.6831, 0.3478], ["O", 0.3058, 0.8248, 0.3387], ["Ta", 0.8409, 0.8249, 0.0456], ["O", 0.363, 0.2161, 0.7543], ["O", 0.2524, 0.689, 0.5347], ["O", 0.5996, 0.5265, 0.4306], ["O", 0.4568, 0.7999, 0.5452], ["Ta", 0.2507, 0.5426, 0.0835], ["O", 0.1162, 0.5283, 0.3803], ["O", 0.7444, 0.6886, 0.1113], ["O", 0.4995, 0.0306, 0.3456], ["Ta", 0.5435, 0.1838, 0.7603], ["O", 0.8669, 0.1715, 0.5626], ["O", 0.3601, 0.7282, 0.7584], ["Sn", 0.4623, 0.308, 0.0463], ["O", 0.1151, 0.2443, 0.2264], ["O", 0.225, 0.6562, 0.2049], ["O", 0.736, 0.4702, 0.2586], ["O", 0.0503, 0.2811, 0.9307], ["O", 0.8946, 0.9458, 0.4166], ["O", 0.3362, 0.3332, 0.5691], ["O", 0.914, 0.3271, 0.2567], ["O", 0.3823, 0.4629, 0.0428], ["O", 0.3549, 0.5767, 0.3745], ["Ta", 0.8356, 0.0763, 0.6958], ["O", 0.2996, 0.1799, 0.421], ["O", 0.3344, 0.9721, 0.5228], ["O", 0.9921, 0.9911, 0.6663], ["O", 0.3006, 0.9399, 0.7502], ["O", 0.0935, 0.0272, 0.4278], ["Ta", 0.582, 0.0802, 0.2044], ["Ta", 0.5005, 0.6126, 0.3381], ["Ta", 0.0249, 0.8862, 0.509], ["O", 0.1425, 0.8368, 0.8499], ["O", 0.7006, 0.8591, 0.9662], ["Ta", 0.4298, 0.8927, 0.4032], ["O", 0.6981, 0.1511, 0.7343], ["O", 0.4749, 0.2, 0.1794], ["Ta", 0.5683, 0.9486, 0.982], ["O", 0.694, 0.9556, 0.262], ["Ta", 0.7826, 0.3194, 0.1734], ["O", 0.2963, 0.9487, 0.001], ["O", 0.4854, 0.1122, 0.6175], ["Ta", 0.2076, 0.6689, 0.3697], ["O", 0.0077, 0.5208, 0.1732], ["O", 0.5377, 0.3356, 0.6804], ["Ta", 0.7552, 0.7713, 0.6156], ["O", 0.1931, 0.1143, 0.6513], ["O", 0.887, 0.8503, 0.1965], ["O", 0.6462, 0.081, 0.0487], ["O", 0.5153, 0.0399, 0.8575], ["O", 0.5969, 0.5931, 0.9486], ["O", 0.24, 0.4252, 0.7858], ["Ta", 0.6644, 0.5472, 0.0909], ["O", 0.699, 0.1994, 0.2472], ["O", 0.4979, 0.9448, 0.1266], ["O", 0.4749, 0.8076, 0.9157], ["Ta", 0.3838, 0.3805, 0.7119], ["Ta", 0.0854, 0.4004, 0.8255], ["Sn", 0.9667, 0.3079, 0.5376], ["O", 0.0834, 0.2882, 0.4238], ["O", 0.967, 0.5081, 0.8458], ["O", 0.8756, 0.4323, 0.4651], ["O", 0.4574, 0.5304, 0.763], ["O", 0.7735, 0.9214, 0.6998]]}, "run_times": ["r²SCAN and HSE06 on the channel's crystal in our DFT code (4 atoms): 11 s on 16 vCPUs (Intel Xeon).", "melt, quench and vibrations of the glass with PET-MAD, 6 runs (100 atoms): 911 to 2,819 s each on 4 vCPUs (AMD EPYC, Intel Xeon).", "r²SCAN relaxation of the glass in our DFT code, 6 runs (100 atoms): 251 to 577 s each on 16 vCPUs (Intel Xeon).", "levels of the glass in our DFT code, once with HSE06 and twice with dielectric-dependent PBE0, 6 runs (100 atoms): 369 to 763 s each on 16 vCPUs (Intel Xeon).", "melt and quench of the insulator on the channel with PET-MAD, 10 runs (284 atoms): 1,287 to 4,388 s each on 16 vCPUs (AMD EPYC).", "r²SCAN relaxation of the stack in our DFT code, 10 runs (374 atoms): 562 to 1,865 s each on 16 vCPUs (Intel Xeon)."]}